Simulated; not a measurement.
{"formula": "MgGa2SiN4", "space_group": "I-42m", "property": "self-trapping of a carrier as a small polaron", "of": {"carrier": "electron"}, "method": {"name": "r²SCAN supercell at one k-point, searched from several distortions in PBEsol, with the carrier's self-interaction avoided by taking its energy from an orbital of the distorted, neutral cell and its forces from a run with a twentieth of it", "program": "VASP 6.6.1, with our DFT code for the permittivities", "known_error": "In 34 cases in oxides and halides, of which only three were free holes, it agreed with measurement on whether a carrier traps itself."}, "notes": ["A starting distortion around a single atom was calculated for Ga, and for no other element.", "The remaining notes are on the crystal's structure and ground state.", "The gap in r²SCAN is typically 20 to 30% too narrow, by our tests."], "values": {"trapping_energy_eV": 0.0}, "structure": {"cell": {"a": 4.538, "c": 8.505}, "sites": [["Mg", "2a", 0, 0, 0], ["Ga", "4d", 0, 0.5, 0.25], ["Si", "2b", 0, 0, 0.5], ["N", "8i", 0.2211, 0.2211, 0.3793]], "relaxed_in": "r²SCAN", "starting_structure": "a calculated one from the Alexandria database"}, "ground_state": {"method": "r²SCAN", "program": "our DFT code", "energy_above_hull_meV_per_atom": 29, "magnetic_order": "none"}, "notes_on_the_results": {"notes": ["The supercell has 80 atoms, and its images lie 9.6 Å apart. In that cell, at one mean-value k-point, away from Γ, VASP relaxed two starting distortions with PBEsol, in which none bound the electron, and then the likeliest of them with r²SCAN. In r²SCAN, at that k-point, the undistorted cell's lowest empty orbital is 58% on N and 36% on Ga, counting only what lies within spheres about the atoms, which would miss much of it if it is s-like.", "No self-trapped electron was found. From the likeliest starting structure it spread too far to count as localised in both functionals, even when the forces that it exerts on the atoms were artificially increased. So the trapping energy is given as 0. A large polaron, wider than the cell, isn't ruled out."]}, "run_times": {"this_property": ["Our DFT code, r²SCAN single point (8 atoms, 5×5×5 k-mesh): 7 s on 4 vCPUs (AMD EPYC).", "Our DFT code, r²SCAN DFPT Γ-point phonons, permittivity and Born charges with their ground state (8 atoms, 5×5×5 k-mesh, further k-points of its own for the field's response): 4 s on one H100 GPU.", "pydefect, finite-size charge corrections: 2 s on 4 vCPUs (Intel Xeon)."]}}